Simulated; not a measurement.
{"series": "on β-Si₃N₄(0001) with 6.0 NH₂ and 6.0 NH per nm²: first a precursor of Zr binds at N–H and loses NMe₂ as HNMe₂; then NH₃ replaces the grafted group's NMe₂ with NH₂, releasing HNMe₂; and in this step NH₃ replaces the grafted group's NMe₂ with NH₂, releasing HNMe₂", "what_changes": "the rest of the precursor", "about": "These values are gathered from the members' own records, and the series may have further members that aren't given here. A pair of members is compared in the methods that have both. The methods disagree on it if two put it in opposite orders, each by more than any stated margin, and it's otherwise too close to tell if one is within that margin. Signs are counted likewise. A percentage is null where the mean size is within the margin. Agreement between methods doesn't show that they're right.", "quantities": [{"quantity": "the barrier from the lowest earlier minimum on the surface to the saddle, in eV", "methods_and_checks": ["Plane-wave PAW DFT on slabs in VASP 6.6.1, with no zero-point terms. A learned potential proposed the structures, r²SCAN+rVV10 converged them, and any other method is a single point on those. This sort of step missed our check against measurements. Against 4 measured apparent activation energies, of silanes with silica's OH and of water with Al–CH₃, with zero-point terms added, r²SCAN+rVV10 was off by 0.27 eV on average (31% of their mean size), and too low in 2. On the same structures the error was 0.26 eV (30%) in HSE06-D3(BJ), 0.28 eV (33%) in rev-vdW-DF2, 0.48 eV (56%) in RPBE. Of 5 differences over 0.3 eV between those cases, r²SCAN+rVV10 had the right sign in 3, and was off by 0.45 eV (55%) on average. One reference was measured in supercritical CO₂, and one is our slope through two measured rates. No barrier of a metal precursor, or on a nitride, was checked. As a rough test of energies, one molecule's ligand exchanges in r²SCAN+rVV10 released this share of a whole cycle's measured heat, which includes the film's condensation: 72% for Al₂O₃. These checks, and any counts of repeated searches, are from calculations in our DFT code, another code. On our DFT code's structures for 81 cases, VASP's barriers and energies differed from that code's by a mean 0.016 eV in r²SCAN+rVV10 (1.4% of their mean size), by 0.009 eV or less in HSE06-D3(BJ) and RPBE (under 1%), and by 0.031 eV in rev-vdW-DF2 (3%). In the 38 quickest of 64 cases that were repeated whole, r²SCAN+rVV10's values differed by a median 0.013 eV (1%). But three of those searches ended with another path or site, and had values up to fourfold, or 1.5 eV, apart. RPBE has no dispersion term, so can put a state that dispersion binds, as it does a large adsorbed molecule, far too high. The methods' agreement is therefore also counted without it. A value “on a cluster” is a hybrid's on the slab, corrected to the named method on a cluster that is cut from it, and so isn't independent of that hybrid's."], "members": [{"member": "Zr(NMe₂)₄", "r²SCAN+rVV10": 0.84, "CCSD(T) on a cluster": 0.97, "HSE06-D3(BJ)": 0.86, "rev-vdW-DF2": 0.81, "RPBE": 0.8, "ωB97M-V on a cluster": 0.95}, {"member": "ZrCp(NMe₂)₃", "r²SCAN+rVV10": 0.91, "HSE06-D3(BJ)": 1.03, "rev-vdW-DF2": 0.95, "RPBE": 1.33, "ωB97M-V on a cluster": 1.03}], "agreement": {"margin": 0.03, "all methods but CCSD(T) on a cluster and RPBE and ωB97M-V on a cluster": {"on_each_member's_sign": {"agree": 2, "disagree": 0}, "on_each_pair's_order": {"agree": 1, "disagree": 0}}, "all methods": {"on_each_member's_sign": {"agree": 2, "disagree": 0}, "on_each_pair's_order": {"agree": 1, "disagree": 0}}, "HSE06-D3(BJ) against r²SCAN+rVV10": {"on_each_member's_sign": {"agree": 2, "disagree": 0}, "on_each_pair's_order": {"agree": 1, "disagree": 0}, "mean_difference": 0.07, "mean_absolute_difference_as_percent_of_the_mean_size": 8.0, "mean_absolute_difference_in_changes_between_members_as_percent_of_their_mean_size": 142.9}, "rev-vdW-DF2 against r²SCAN+rVV10": {"on_each_member's_sign": {"agree": 2, "disagree": 0}, "on_each_pair's_order": {"agree": 1, "disagree": 0}, "mean_difference": 0.005, "mean_absolute_difference_as_percent_of_the_mean_size": 4.0, "mean_absolute_difference_in_changes_between_members_as_percent_of_their_mean_size": 100.0}, "RPBE against r²SCAN+rVV10": {"on_each_member's_sign": {"agree": 2, "disagree": 0}, "on_each_pair's_order": {"agree": 1, "disagree": 0}, "mean_difference": 0.19, "mean_absolute_difference_as_percent_of_the_mean_size": 26.3, "mean_absolute_difference_in_changes_between_members_as_percent_of_their_mean_size": 657.1}, "ωB97M-V on a cluster against r²SCAN+rVV10": {"on_each_member's_sign": {"agree": 2, "disagree": 0}, "on_each_pair's_order": {"agree": 1, "disagree": 0}, "mean_difference": 0.115, "mean_absolute_difference_as_percent_of_the_mean_size": 13.1, "mean_absolute_difference_in_changes_between_members_as_percent_of_their_mean_size": 14.3}}}, {"quantity": "the largest rise on the whole way from the reactants to the products, any desorption included, in eV", "methods_and_checks": ["Plane-wave PAW DFT on slabs in VASP 6.6.1, with no zero-point terms. A learned potential proposed the structures, r²SCAN+rVV10 converged them, and any other method is a single point on those. This sort of step missed our check against measurements. Against 4 measured apparent activation energies, of silanes with silica's OH and of water with Al–CH₃, with zero-point terms added, r²SCAN+rVV10 was off by 0.27 eV on average (31% of their mean size), and too low in 2. On the same structures the error was 0.26 eV (30%) in HSE06-D3(BJ), 0.28 eV (33%) in rev-vdW-DF2, 0.48 eV (56%) in RPBE. Of 5 differences over 0.3 eV between those cases, r²SCAN+rVV10 had the right sign in 3, and was off by 0.45 eV (55%) on average. One reference was measured in supercritical CO₂, and one is our slope through two measured rates. No barrier of a metal precursor, or on a nitride, was checked. As a rough test of energies, one molecule's ligand exchanges in r²SCAN+rVV10 released this share of a whole cycle's measured heat, which includes the film's condensation: 72% for Al₂O₃. These checks, and any counts of repeated searches, are from calculations in our DFT code, another code. On our DFT code's structures for 81 cases, VASP's barriers and energies differed from that code's by a mean 0.016 eV in r²SCAN+rVV10 (1.4% of their mean size), by 0.009 eV or less in HSE06-D3(BJ) and RPBE (under 1%), and by 0.031 eV in rev-vdW-DF2 (3%). In the 38 quickest of 64 cases that were repeated whole, r²SCAN+rVV10's values differed by a median 0.013 eV (1%). But three of those searches ended with another path or site, and had values up to fourfold, or 1.5 eV, apart. RPBE has no dispersion term, so can put a state that dispersion binds, as it does a large adsorbed molecule, far too high. The methods' agreement is therefore also counted without it. A value “on a cluster” is a hybrid's on the slab, corrected to the named method on a cluster that is cut from it, and so isn't independent of that hybrid's."], "members": [{"member": "Zr(NMe₂)₄", "r²SCAN+rVV10": 1.01, "CCSD(T) on a cluster": 1.0, "HSE06-D3(BJ)": 0.92, "rev-vdW-DF2": 0.9, "RPBE": 0.8, "ωB97M-V on a cluster": 0.95}, {"member": "ZrCp(NMe₂)₃", "r²SCAN+rVV10": 0.91, "HSE06-D3(BJ)": 1.03, "rev-vdW-DF2": 0.95, "RPBE": 1.33, "ωB97M-V on a cluster": 1.03}], "agreement": {"margin": 0.03, "all methods but CCSD(T) on a cluster and RPBE and ωB97M-V on a cluster": {"on_each_member's_sign": {"agree": 2, "disagree": 0}, "on_each_pair's_order": {"agree": 0, "disagree": 1}}, "all methods": {"on_each_member's_sign": {"agree": 2, "disagree": 0}, "on_each_pair's_order": {"agree": 0, "disagree": 1}}, "HSE06-D3(BJ) against r²SCAN+rVV10": {"on_each_member's_sign": {"agree": 2, "disagree": 0}, "on_each_pair's_order": {"agree": 0, "disagree": 1}, "mean_difference": 0.015, "mean_absolute_difference_as_percent_of_the_mean_size": 10.9, "mean_absolute_difference_in_changes_between_members_as_percent_of_their_mean_size": 210.0}, "rev-vdW-DF2 against r²SCAN+rVV10": {"on_each_member's_sign": {"agree": 2, "disagree": 0}, "on_each_pair's_order": {"agree": 0, "disagree": 1}, "mean_difference": -0.035, "mean_absolute_difference_as_percent_of_the_mean_size": 7.8, "mean_absolute_difference_in_changes_between_members_as_percent_of_their_mean_size": 150.0}, "RPBE against r²SCAN+rVV10": {"on_each_member's_sign": {"agree": 2, "disagree": 0}, "on_each_pair's_order": {"agree": 0, "disagree": 1}, "mean_difference": 0.105, "mean_absolute_difference_as_percent_of_the_mean_size": 32.8, "mean_absolute_difference_in_changes_between_members_as_percent_of_their_mean_size": 630.0}, "ωB97M-V on a cluster against r²SCAN+rVV10": {"on_each_member's_sign": {"agree": 2, "disagree": 0}, "on_each_pair's_order": {"agree": 0, "disagree": 1}, "mean_difference": 0.03, "mean_absolute_difference_as_percent_of_the_mean_size": 9.4, "mean_absolute_difference_in_changes_between_members_as_percent_of_their_mean_size": 180.0}}}, {"quantity": "the saddle's energy from the gas, in eV", "methods_and_checks": ["Plane-wave PAW DFT on slabs in VASP 6.6.1, with no zero-point terms. A learned potential proposed the structures, r²SCAN+rVV10 converged them, and any other method is a single point on those. This sort of step missed our check against measurements. Against 4 measured apparent activation energies, of silanes with silica's OH and of water with Al–CH₃, with zero-point terms added, r²SCAN+rVV10 was off by 0.27 eV on average (31% of their mean size), and too low in 2. On the same structures the error was 0.26 eV (30%) in HSE06-D3(BJ), 0.28 eV (33%) in rev-vdW-DF2, 0.48 eV (56%) in RPBE. Of 5 differences over 0.3 eV between those cases, r²SCAN+rVV10 had the right sign in 3, and was off by 0.45 eV (55%) on average. One reference was measured in supercritical CO₂, and one is our slope through two measured rates. No barrier of a metal precursor, or on a nitride, was checked. As a rough test of energies, one molecule's ligand exchanges in r²SCAN+rVV10 released this share of a whole cycle's measured heat, which includes the film's condensation: 72% for Al₂O₃. These checks, and any counts of repeated searches, are from calculations in our DFT code, another code. On our DFT code's structures for 81 cases, VASP's barriers and energies differed from that code's by a mean 0.016 eV in r²SCAN+rVV10 (1.4% of their mean size), by 0.009 eV or less in HSE06-D3(BJ) and RPBE (under 1%), and by 0.031 eV in rev-vdW-DF2 (3%). In the 38 quickest of 64 cases that were repeated whole, r²SCAN+rVV10's values differed by a median 0.013 eV (1%). But three of those searches ended with another path or site, and had values up to fourfold, or 1.5 eV, apart. RPBE has no dispersion term, so can put a state that dispersion binds, as it does a large adsorbed molecule, far too high. The methods' agreement is therefore also counted without it. A value “on a cluster” is a hybrid's on the slab, corrected to the named method on a cluster that is cut from it, and so isn't independent of that hybrid's."], "members": [{"member": "Zr(NMe₂)₄", "r²SCAN+rVV10": 0.26, "CCSD(T) on a cluster": 0.43, "HSE06-D3(BJ)": 0.27, "rev-vdW-DF2": 0.28, "RPBE": 0.54, "ωB97M-V on a cluster": 0.39}, {"member": "ZrCp(NMe₂)₃", "r²SCAN+rVV10": 0.5, "HSE06-D3(BJ)": 0.63, "rev-vdW-DF2": 0.58, "RPBE": 1.34, "ωB97M-V on a cluster": 0.64}], "agreement": {"margin": 0.03, "all methods but CCSD(T) on a cluster and RPBE and ωB97M-V on a cluster": {"on_each_member's_sign": {"agree": 2, "disagree": 0}, "on_each_pair's_order": {"agree": 1, "disagree": 0}}, "all methods": {"on_each_member's_sign": {"agree": 2, "disagree": 0}, "on_each_pair's_order": {"agree": 1, "disagree": 0}}, "HSE06-D3(BJ) against r²SCAN+rVV10": {"on_each_member's_sign": {"agree": 2, "disagree": 0}, "on_each_pair's_order": {"agree": 1, "disagree": 0}, "mean_difference": 0.07, "mean_absolute_difference_as_percent_of_the_mean_size": 18.4, "mean_absolute_difference_in_changes_between_members_as_percent_of_their_mean_size": 50.0}, "rev-vdW-DF2 against r²SCAN+rVV10": {"on_each_member's_sign": {"agree": 2, "disagree": 0}, "on_each_pair's_order": {"agree": 1, "disagree": 0}, "mean_difference": 0.05, "mean_absolute_difference_as_percent_of_the_mean_size": 13.2, "mean_absolute_difference_in_changes_between_members_as_percent_of_their_mean_size": 25.0}, "RPBE against r²SCAN+rVV10": {"on_each_member's_sign": {"agree": 2, "disagree": 0}, "on_each_pair's_order": {"agree": 1, "disagree": 0}, "mean_difference": 0.56, "mean_absolute_difference_as_percent_of_the_mean_size": 147.4, "mean_absolute_difference_in_changes_between_members_as_percent_of_their_mean_size": 233.3}, "ωB97M-V on a cluster against r²SCAN+rVV10": {"on_each_member's_sign": {"agree": 2, "disagree": 0}, "on_each_pair's_order": {"agree": 1, "disagree": 0}, "mean_difference": 0.135, "mean_absolute_difference_as_percent_of_the_mean_size": 35.5, "mean_absolute_difference_in_changes_between_members_as_percent_of_their_mean_size": 4.2}}}, {"quantity": "the adsorption energy, in eV", "methods_and_checks": ["Plane-wave PAW DFT on slabs in VASP 6.6.1, with no zero-point terms. A learned potential proposed the structures, r²SCAN+rVV10 converged them, and any other method is a single point on those. This sort of step missed our check against measurements. Against 4 measured apparent activation energies, of silanes with silica's OH and of water with Al–CH₃, with zero-point terms added, r²SCAN+rVV10 was off by 0.27 eV on average (31% of their mean size), and too low in 2. On the same structures the error was 0.26 eV (30%) in HSE06-D3(BJ), 0.28 eV (33%) in rev-vdW-DF2, 0.48 eV (56%) in RPBE. Of 5 differences over 0.3 eV between those cases, r²SCAN+rVV10 had the right sign in 3, and was off by 0.45 eV (55%) on average. One reference was measured in supercritical CO₂, and one is our slope through two measured rates. No barrier of a metal precursor, or on a nitride, was checked. As a rough test of energies, one molecule's ligand exchanges in r²SCAN+rVV10 released this share of a whole cycle's measured heat, which includes the film's condensation: 72% for Al₂O₃. These checks, and any counts of repeated searches, are from calculations in our DFT code, another code. On our DFT code's structures for 81 cases, VASP's barriers and energies differed from that code's by a mean 0.016 eV in r²SCAN+rVV10 (1.4% of their mean size), by 0.009 eV or less in HSE06-D3(BJ) and RPBE (under 1%), and by 0.031 eV in rev-vdW-DF2 (3%). In the 38 quickest of 64 cases that were repeated whole, r²SCAN+rVV10's values differed by a median 0.013 eV (1%). But three of those searches ended with another path or site, and had values up to fourfold, or 1.5 eV, apart. RPBE has no dispersion term, so can put a state that dispersion binds, as it does a large adsorbed molecule, far too high. The methods' agreement is therefore also counted without it. A value “on a cluster” is a hybrid's on the slab, corrected to the named method on a cluster that is cut from it, and so isn't independent of that hybrid's."], "members": [{"member": "Zr(NMe₂)₄", "note": "In its adsorbed state a bond of the surface's own has already changed.", "r²SCAN+rVV10": -0.58, "CCSD(T) on a cluster": -0.54, "HSE06-D3(BJ)": -0.59, "rev-vdW-DF2": -0.52, "RPBE": -0.26, "ωB97M-V on a cluster": -0.56}, {"member": "ZrCp(NMe₂)₃", "r²SCAN+rVV10": -0.41, "HSE06-D3(BJ)": -0.4, "rev-vdW-DF2": -0.37, "RPBE": 0.01, "ωB97M-V on a cluster": -0.4}], "agreement": {"margin": 0.03, "all methods but CCSD(T) on a cluster and RPBE and ωB97M-V on a cluster": {"on_each_member's_sign": {"agree": 2, "disagree": 0}, "on_each_pair's_order": {"agree": 1, "disagree": 0}}, "all methods": {"on_each_member's_sign": {"agree": 1, "disagree": 0, "too_close_to_tell": 1}, "on_each_pair's_order": {"agree": 1, "disagree": 0}}, "HSE06-D3(BJ) against r²SCAN+rVV10": {"on_each_member's_sign": {"agree": 2, "disagree": 0}, "on_each_pair's_order": {"agree": 1, "disagree": 0}, "mean_difference": 0.0, "mean_absolute_difference_as_percent_of_the_mean_size": 2.0, "mean_absolute_difference_in_changes_between_members_as_percent_of_their_mean_size": 11.8}, "rev-vdW-DF2 against r²SCAN+rVV10": {"on_each_member's_sign": {"agree": 2, "disagree": 0}, "on_each_pair's_order": {"agree": 1, "disagree": 0}, "mean_difference": 0.05, "mean_absolute_difference_as_percent_of_the_mean_size": 10.1, "mean_absolute_difference_in_changes_between_members_as_percent_of_their_mean_size": 11.8}, "RPBE against r²SCAN+rVV10": {"on_each_member's_sign": {"agree": 1, "disagree": 0, "too_close_to_tell": 1}, "on_each_pair's_order": {"agree": 1, "disagree": 0}, "mean_difference": 0.37, "mean_absolute_difference_as_percent_of_the_mean_size": 74.7, "mean_absolute_difference_in_changes_between_members_as_percent_of_their_mean_size": 58.8}, "ωB97M-V on a cluster against r²SCAN+rVV10": {"on_each_member's_sign": {"agree": 2, "disagree": 0}, "on_each_pair's_order": {"agree": 1, "disagree": 0}, "mean_difference": 0.015, "mean_absolute_difference_as_percent_of_the_mean_size": 3.0, "mean_absolute_difference_in_changes_between_members_as_percent_of_their_mean_size": 5.9}}}, {"quantity": "the reaction energy, in eV", "methods_and_checks": ["Plane-wave PAW DFT on slabs in VASP 6.6.1, with no zero-point terms. A learned potential proposed the structures, r²SCAN+rVV10 converged them, and any other method is a single point on those. This sort of step missed our check against measurements. Against 4 measured apparent activation energies, of silanes with silica's OH and of water with Al–CH₃, with zero-point terms added, r²SCAN+rVV10 was off by 0.27 eV on average (31% of their mean size), and too low in 2. On the same structures the error was 0.26 eV (30%) in HSE06-D3(BJ), 0.28 eV (33%) in rev-vdW-DF2, 0.48 eV (56%) in RPBE. Of 5 differences over 0.3 eV between those cases, r²SCAN+rVV10 had the right sign in 3, and was off by 0.45 eV (55%) on average. One reference was measured in supercritical CO₂, and one is our slope through two measured rates. No barrier of a metal precursor, or on a nitride, was checked. As a rough test of energies, one molecule's ligand exchanges in r²SCAN+rVV10 released this share of a whole cycle's measured heat, which includes the film's condensation: 72% for Al₂O₃. These checks, and any counts of repeated searches, are from calculations in our DFT code, another code. On our DFT code's structures for 81 cases, VASP's barriers and energies differed from that code's by a mean 0.016 eV in r²SCAN+rVV10 (1.4% of their mean size), by 0.009 eV or less in HSE06-D3(BJ) and RPBE (under 1%), and by 0.031 eV in rev-vdW-DF2 (3%). In the 38 quickest of 64 cases that were repeated whole, r²SCAN+rVV10's values differed by a median 0.013 eV (1%). But three of those searches ended with another path or site, and had values up to fourfold, or 1.5 eV, apart. RPBE has no dispersion term, so can put a state that dispersion binds, as it does a large adsorbed molecule, far too high. The methods' agreement is therefore also counted without it. A value “on a cluster” is a hybrid's on the slab, corrected to the named method on a cluster that is cut from it, and so isn't independent of that hybrid's."], "members": [{"member": "Zr(NMe₂)₄", "note": "In RPBE another of its products lies lower.", "r²SCAN+rVV10": 0.22, "HSE06-D3(BJ)": 0.2, "rev-vdW-DF2": 0.23, "RPBE": -0.1}, {"member": "ZrCp(NMe₂)₃", "r²SCAN+rVV10": 0.19, "HSE06-D3(BJ)": 0.18, "rev-vdW-DF2": 0.2, "RPBE": -0.15}], "agreement": {"margin": 0.03, "all methods but RPBE": {"on_each_member's_sign": {"agree": 2, "disagree": 0}, "on_each_pair's_order": {"agree": 0, "disagree": 0, "too_close_to_tell": 1}}, "all methods": {"on_each_member's_sign": {"agree": 0, "disagree": 2}, "on_each_pair's_order": {"agree": 0, "disagree": 0, "too_close_to_tell": 1}}, "HSE06-D3(BJ) against r²SCAN+rVV10": {"on_each_member's_sign": {"agree": 2, "disagree": 0}, "on_each_pair's_order": {"agree": 0, "disagree": 0, "too_close_to_tell": 1}, "mean_difference": -0.015, "mean_absolute_difference_as_percent_of_the_mean_size": 7.3, "mean_absolute_difference_in_changes_between_members_as_percent_of_their_mean_size": null}, "rev-vdW-DF2 against r²SCAN+rVV10": {"on_each_member's_sign": {"agree": 2, "disagree": 0}, "on_each_pair's_order": {"agree": 0, "disagree": 0, "too_close_to_tell": 1}, "mean_difference": 0.01, "mean_absolute_difference_as_percent_of_the_mean_size": 4.9, "mean_absolute_difference_in_changes_between_members_as_percent_of_their_mean_size": null}, "RPBE against r²SCAN+rVV10": {"on_each_member's_sign": {"agree": 0, "disagree": 2}, "on_each_pair's_order": {"agree": 0, "disagree": 0, "too_close_to_tell": 1}, "mean_difference": -0.33, "mean_absolute_difference_as_percent_of_the_mean_size": 161.0, "mean_absolute_difference_in_changes_between_members_as_percent_of_their_mean_size": null}}}]}